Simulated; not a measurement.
{"formula": "BP", "space_group": "R-3m", "property": "orbital make-up of the electronic states", "method": {"name": "r²SCAN, with Löwdin's projections of the states", "program": "our DFT code", "known_error": "In our tests on 61 crystals, our DFT code and VASP agreed within 0.05 eV on a centre and 1 point on a share nine times in ten, but another choice of orbitals often changes a share by 10 to 60% of itself, and typically moves a centre by 0.1 eV, or by 0.3 for an early metal's d and 0.7 for a metal's p."}, "notes": ["Our DFT code projects the states on free atoms' orbitals, made orthogonal by Löwdin's method, and our own script averages over energy, so counts and shares are approximate.", "A shell's centre is the mean energy of the middle 80% of its filled states, over all its element's atoms, and its marks are the means around their 10% and 90% points. Its count includes its share of the bonds, so a formally empty shell has one too.", "Energies are from the valence-band top, and states are counted down to −17 eV. A shell may have gaps between its marks, so its centre is a mean and needn't be a level. Weight in a distant band can pull a mark far out, and the centre too.", "The shares of the highest filled and the lowest empty state are means over any states that are degenerate with them. Those within 0.3 eV can differ, since a flatter band nearby can outweigh that state."], "caution": "Some of these results are doubtful; see the notes after them.", "structure": {"cell": {"a": 3.213, "c": 15.731}, "sites": [["B", "6c", 0, 0, 0.0564], ["P", "6c", 0, 0, 0.43]], "relaxed_in": "r²SCAN", "starting_structure": "a calculated one from the Alexandria database"}, "values": {"filled_shells": {"B 2p": {"electrons_per_atom": 2.7, "centre_eV": -5.2, "lower_mark_eV": null, "upper_mark_eV": -1.9}, "P 3p": {"electrons_per_atom": 3.2, "centre_eV": -5.47, "lower_mark_eV": -10.4, "upper_mark_eV": -2.2}}, "shares_within_0.3_eV_of_the_valence_band_top_percent": {"B 2p": 61, "P 3p": 33, "the rest": 5}, "shares_within_0.3_eV_of_the_conduction_band_bottom_percent": {"P 3p": 36, "B 2p": 17, "the rest": 47}, "shares_of_the_highest_filled_state_percent": {"B 2p": 64, "P 3p": 30, "the rest": 6}, "shares_of_the_lowest_empty_state_percent": {"P 3p": 35, "B 2p": 16, "the rest": 49}}, "ground_state": {"method": "r²SCAN", "program": "our DFT code", "energy_above_hull_meV_per_atom": 107, "magnetic_order": "none"}, "notes_on_the_results": {"notes": ["Part of B 2p lies far down, among the s bands, which pull its lower mark down to −12.2 eV, so that isn't given as a value.", "The rest of the states lies in shells that aren't named, such as most elements' outer s, or in no orbital, as between the atoms. At the conduction-band bottom it is so large that the named shells are a poor description.", "The remaining notes are on the crystal's structure and ground state.", "The crystal lies 107 meV per atom above another structure of this formula, a measured one (COD 9008835) in space group F-43m.", "At its size, the gap in r²SCAN is typically 20 to 40% too narrow, by our tests, and can be under half the real one."]}, "run_times": {"this_property": ["Our DFT code, r²SCAN single point with density of states (4 atoms, 11×11×11 k-mesh, 20×20×20 k-mesh for the density of states): 10 s on 4 vCPUs (AMD EPYC)."]}}